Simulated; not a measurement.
{"formula": "Ti4N3", "space_group": "R-3m", "property": "phonon-limited electrical resistivity", "method": {"name": "Harmonic phonons and their coupling to the electrons by linear response in r²SCAN, without spin–orbit coupling, and then the Boltzmann equation, whose result our own script scales to the converged plasma energy", "program": "dft", "known_error": "In our tests it gave 0.35 to 1.6 times the measured resistivities of 37 compounds, and typically 0.85 times."}, "notes": ["The mesh of phonons stands for a supercell 12 Å wide. The electrons' smearing of 0.4 eV, with which the phonons were calculated, can hide a weak charge-density wave. For the sums over the Fermi surface, the phonons and their coupling were interpolated onto a much denser mesh.", "The resistivity that is given without an axis is the inverse of the conductivity's mean over directions, the mean free path is a mean too, and the plasma energy a root mean square.", "In our tests on 20 superconductors, λ in r²SCAN was typically 1.5 times the value inferred from experiment."], "caution": "The crystal's structure or ground state is in some doubt; see the notes after the results.", "values": {"resistivity_300K_microohm_cm": 40, "resistivity_by_axis_300K_microohm_cm": {"a": 47, "c": 32}, "resistivity_rise_300K_percent_per_K": 0.46, "resistivity_77K_microohm_cm": 2.5, "resistivity_of_8nm_wire_along_best_of_three_axes_300K_microohm_cm": 45, "current_weighted_mean_free_path_300K_nm": 3.7, "drude_lifetime_300K_fs": 9.2, "electronic_thermal_conductivity_by_wiedemann_franz_300K_W_per_m_K": 18, "plasma_energy_eV": 3.6, "plasma_energy_by_axis_eV": {"a": 3.4, "c": 4.1}, "root_mean_square_fermi_speed_1e6_m_per_s": 0.34, "states_of_both_spins_at_fermi_level_per_eV_per_atom": 0.45, "electron_phonon_coupling_lambda": 0.5, "transport_electron_phonon_coupling": 0.57, "phonon_energy_below_which_half_of_the_transport_coupling_lies_meV": 33, "phonon_energy_below_which_half_of_the_resistivity_at_77K_lies_meV": 27}, "structure": {"cell": {"a": 2.992, "c": 28.904}, "sites": [["Ti", "6c", 0, 0, 0.1251], ["Ti", "6c", 0, 0, 0.2903], ["N", "3a", 0, 0, 0], ["N", "6c", 0, 0, 0.4183]], "relaxed_in": "r²SCAN", "starting_structure": "a calculated one, made by putting other elements into a structure from the Materials Project or the Crystallography Open Database and relaxing it with the learned potential PET-OMat"}, "ground_state": {"method": "r²SCAN", "program": "dft", "energy_above_hull_meV_per_atom": 21, "magnetic_order": "none"}, "notes_on_the_results": {"notes": ["In μΩ cm, the resistivity is 1207 times the transport coupling, λ_tr, over the square of the plasma energy in eV, times 0.81 for how fully 300 K excites the phonons, and times 0.96 for the rest: the current favours the states that scatter least, and the bands change within kT of the Fermi level. The rise with temperature and the value at 77 K are by Ziman's formula, which at 77 K lay 10 to 80% above the full Boltzmann equation in our tests.", "The wire is a square one along c, the best of three directions at right angles, whose walls scatter every electron diffusely. Wires in other directions may differ: in our two tests on cubic metals, they gave up to 7% more in NiAl, and about twice as much in ReO₃.", "The mean free path isn't scaled to the converged plasma energy, and its convergence with the mesh for the Fermi surface wasn't checked. With an eighth of the points on the mesh for the Fermi surface, the resistivity comes out 2% higher, and changes by up to 2% along single directions, and the wire's differs by 4%. The full mesh's density of states is within 3% of the converged one. The phonons' own mesh wasn't refined. At q = (0, 0, 1.5) and q = (0.5, 0, 0.5) in the reciprocal axes of the cell that is given, where a distortion would double the primitive cell, the phonons are merely interpolated, so an instability there could be missed.", "The remaining notes are on the crystal's structure and ground state.", "Another structure of this formula, one from Alexandria in space group Cmmm, lies 7 meV per atom below the crystal."]}, "run_times": {"this_property": ["r²SCAN single point, 2 runs (7 atoms): 5 s (128 k-points) and 13 s (1,352 k-points) on 4 vCPUs (Intel Xeon Platinum 8488C).", "r²SCAN relaxation (7 atoms, 675 k-points, 4 steps): 10 s on 4 vCPUs (Intel Xeon 6975P-C).", "r²SCAN DFPT electron–phonon coupling with its ground state, Boltzmann resistivity and Eliashberg equations (7 atoms, 432 k-points, 16-point q-mesh, 8,192-point fine k- and q-mesh): 16 min on 60 vCPUs (AMD EPYC).", "Together these used 16 vCPU-hours."]}}